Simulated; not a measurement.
{"formula": "BaPdPtBi2", "space_group": "P2_1/m", "property": "Bader charges", "method": {"name": "r²SCAN+rVV10, with Bader's analysis of the density", "program": "our DFT code", "known_error": "In our tests on over 100 crystals, our DFT code's and VASP's mean charges of an element differed by 0.01 e in the median, and by about 0.3 e at most, in perchlorates, where our DFT code's match a calculation with all the electrons."}, "notes": ["Sites are numbered by element in the order of the structure's list, and are given only where an element's atoms differ by 0.05 e or more.", "A Bader charge is not an oxidation state: in a salt it's usually smaller, and in an alloy it also counts how the atoms share the space.", "Our own script averages the atoms' charges, and gives any maximum of the density on a bond between two like atoms of a non-metal or metalloid to those atoms.", "Electrons between the atoms, as in an electride, count as an atom's unless the density has a maximum there.", "The values leave out spin–orbit coupling."], "values": {"mean_charges_e": {"Ba": 1.3, "Pd": -0.56, "Pt": -1.07, "Bi": 0.17}, "charges_of_unlike_sites_e": {"Bi1": 0.03, "Bi2": 0.31}, "mean_basin_volumes_Å3": {"Ba": 26.7, "Pd": 22.7, "Pt": 27.2, "Bi": 26.7}}, "structure": {"cell": {"a": 4.945, "b": 4.884, "c": 10.772, "beta": 91.39}, "sites": [["Ba", "2e", 0.2386, 0.25, 0.2424], ["Pd", "2e", 0.8066, 0.25, 0.0015], ["Pt", "2e", 0.2512, 0.25, 0.6235], ["Bi", "2e", 0.2878, 0.25, 0.8796], ["Bi", "2e", 0.7474, 0.25, 0.5008]], "relaxed_in": "r²SCAN+rVV10", "starting_structure": "a calculated one from the Open Quantum Materials Database"}, "ground_state": {"method": "r²SCAN+rVV10", "program": "our DFT code", "energy_above_hull_meV_per_atom": 0, "magnetic_order": "none"}, "run_times": {"this_property": ["Our DFT code, r²SCAN+rVV10 single point with Bader charges (10 atoms, 360 k-points): 15 s on 16 vCPUs (AMD EPYC)."]}}